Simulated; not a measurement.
{"property": "XPS core-level shifts at a defect", "host": "rhombohedral LaAlO₃", "formula": "LaAlO3", "space_group": "R-3c", "defect": "N on a site of O next to Sr on a site of La", "symbol": "N_O–Sr_La(+2)", "charge": 2, "series": ["Core-level shifts of N in rhombohedral LaAlO₃", "Core-level shifts of Sr in rhombohedral LaAlO₃", "Core-level shifts of the host's atoms around a guest on a site of O next to Sr on a site of La in rhombohedral LaAlO₃"], "method": "Every value is calculated by DFT, and not measured, in the plane-wave PAW program VASP 6.6.1. The cell has 160 sites, on a lattice from r²SCAN in our DFT code, with one mean-value k-point, a cutoff of 410 eV and the PAW files Al_GW, La, N, O and Sr_sv. The start is the lowest state of this charge in an earlier search of many sites, shapes and spins, in r²SCAN and HSE06. Its relaxation is in the meta-GGA r²SCAN, as a closed shell. That state's bonds, charges and core levels are used to choose at most three atoms, within 5.5 Å of the defect. On that structure, r²SCAN, the screened hybrid HSE06 and the GGA PBEsol give each one's binding energy as the difference of two total energies (ΔSCF), without and with a whole core hole. Its electron leaves the cell, the valence electrons relax, and the atoms and the other core electrons are held. The hole has no spin, and there is no spin–orbit coupling. Such an energy holds a constant of the PAW file, so only its shift is given, from a reference in the same supercell. Our own code aligns each cell with the perfect one by its far atoms' core levels, and takes out the potential of a charged defect's images, as Kumagai and Oba's point charges (Phys. Rev. B 89, 195205) in the crystal's calculated static permittivity. Bader charges are from critic2, with the smooth valence density summed in the whole density's basins, so they can differ from all-electron ones. The warm-ups start from neutral atoms' density, which in a charged cell draws a harmless warning from VASP's mixer (BRMIX).", "definitions": "A positive shift is to a higher binding energy. It's that between two peaks of one sample, with one Fermi level, in the limit of few defects. A defect that moves the Fermi level also moves all the peaks together, which isn't counted. A charged defect's own potential is counted, with no screening by free carriers or by a nearby defect of the other sign. The initial-state part is from the Kohn–Sham core level in the ground state, and the screening part is the rest, which is negative where the electrons screen the hole better than at the reference. The final state is the one that an SCF with a closed shell reached, and there are no satellites, widths or intensities. Few atoms lie beside a dilute defect, so a shift doesn't show that its peak could be seen. A small v is a vacancy.", "lab_check": "This method missed its lab check, whose mark was a mean miss of 25%. On 36 shifts of a host's atom with one or two known bonds changed, r²SCAN's mean miss was 0.63 eV, or 56% of the measured shifts' mean size (59% in HSE06 and 52% in PBEsol). Of the 34 that were measured at 0.3 eV or more, it gave 33 the right sign and 1 almost no shift, but it gave the smaller shift of Si–H in silicon the wrong sign. All are lines of O, C, Si, Ge or As, so no metal's line was checked, and none was measured at a lone defect in a bulk crystal. They are of the same bond at a surface, at an interface or in a film, where its strain, screening and charge differ. Our shift was too large in 13 of the 14 where our defect was charged (mostly O–H), and too small in 15 of the 22 where it was neutral. On 6 shifts between two forms of a guest, mostly in heavily doped or implanted samples, r²SCAN's mean miss was 2.55 eV (89%), with every sign right. Most of that miss is from two shifts in SiO₂ between forms of opposite charge, which it made about 2.5 times too large.", "known_error": "In our tests in r²SCAN, a cell about twice as large moved 35 shifts at 16 charged defects by a mean 0.02 eV (1.5% of their mean size) and at most 0.08, and 12 shifts at 6 neutral ones by a mean 0.04 eV (6%) and at most 0.15, at a deep defect in silicon. A cutoff of 600 eV with harder PAW files for the light elements moved 20 shifts by a mean 0.01 eV (0.7%). Like atoms' core levels in the perfect cells differ by up to 0.04 eV, and mostly by under 0.01, so a shift of under 0.1 eV means little. Searching 61 defects again, with three times the random moves, found a lower state at 7 of their 183 stable charges (4%).", "notes": ["A list of an atom's neighbours stops at twelve or fourteen, and may skip mere contacts, so more atoms can lie within its range of lengths."], "lines": [{"line": "N 1s", "atom": "N1", "which": "the defect's own N", "neighbours_in_r²SCAN": "2 O at 1.46 to 1.52 Å, 1 Al at 1.83 Å, 1 La at 2.40 Å and 1 Sr at 2.64 Å", "Bader_charge_in_r²SCAN_e": -0.43, "against": "the line of N_O(-1) in the same crystal", "shift_eV": {"r²SCAN": 6.61, "HSE06": 6.73, "PBEsol": 6.22}, "agreement_between_methods": "The three methods agree on the sign. They span 0.51 eV, or 8% of their mean size.", "parts_in_r²SCAN_eV": {"initial_state": 5.9, "screening": 0.71}, "alignment_and_images_included_in_r²SCAN_eV": 0.24, "reference_sites_in_r²SCAN": [{"neighbours": "2 Al at 1.90 Å and 4 La at 2.46 to 2.76 Å", "Bader_charge_e": -2.02}]}, {"line": "Sr 3d", "atom": "Sr2", "which": "the defect's own Sr", "neighbours_in_r²SCAN": "11 O at 2.54 to 3.04 Å, 1 N at 2.64 Å and 2 Al at 3.16 to 3.21 Å", "Bader_charge_in_r²SCAN_e": 1.62, "against": "the line of Sr_La(-1) in the same crystal", "shift_eV": {"r²SCAN": 0.53, "HSE06": 0.55, "PBEsol": 0.51}, "agreement_between_methods": "The three methods agree on the sign. They span 0.04 eV, or 8% of their mean size.", "parts_in_r²SCAN_eV": {"initial_state": 0.51, "screening": 0.02}, "alignment_and_images_included_in_r²SCAN_eV": 0.35, "reference_sites_in_r²SCAN": [{"neighbours": "12 O at 2.58 to 2.87 Å and 2 Al at 3.27 Å", "Bader_charge_e": 1.61}]}, {"line": "O 1s", "atom": "O3", "which": "the O whose bonds the defect changes most, or one of several such, which is on or near a site of its own, 1.5 Å from the nearest part of the defect", "neighbours_in_r²SCAN": "1 N at 1.46 Å, 1 Al at 1.97 Å, 3 La at 2.60 to 3.10 Å and 1 Sr at 2.74 Å", "Bader_charge_in_r²SCAN_e": -1.0, "against": "the line of O in the perfect crystal", "shift_eV": {"r²SCAN": 2.61, "HSE06": 2.66, "PBEsol": 2.51}, "agreement_between_methods": "The three methods agree on the sign. They span 0.15 eV, or 6% of their mean size.", "parts_in_r²SCAN_eV": {"initial_state": 2.63, "screening": -0.02}, "alignment_and_images_included_in_r²SCAN_eV": 0.12, "reference_sites_in_r²SCAN": [{"neighbours": "2 Al at 1.90 Å and 4 La at 2.52 to 2.85 Å", "Bader_charge_e": -1.55}]}], "structure_in_r²SCAN": {"shape": "One N lies between the sites, with 2 O at 1.46 to 1.52 Å, 1 Al at 1.83 Å, 1 La at 2.40 Å and 1 Sr at 2.64 Å. One Sr lies on a 12-fold site of La, with 11 O at 2.54 to 3.04 Å and 1 N at 2.64 Å. A 6-fold site of O is empty, 1.35 Å from the N and 2.62 Å from the Sr. Those two atoms are 2.64 Å apart. Of the host's other atoms, these have drawn apart: Al–O from 1.90 to 2.48 Å.", "largest_force_eV_per_Å": 0.04, "triplet_above_the_closed_shell_at_this_structure_and_k_point_eV": 3.86, "nearest_and_most_shifted_atoms": {"columns": "atom, x, y and z (Å from the defect's middle), Bader charge (e), and initial-state shift (eV; Al 2p, La 3d, N 1s, O 1s and Sr 3d) from its own site in the perfect crystal, or for one of the defect's own atoms from its reference", "rows": ["N1 0.503 -0.451 -0.858 -0.43 +5.90", "Sr2 -0.920 1.353 0.442 +1.62 +0.51", "O3 0.559 0.688 -1.763 -1.00 +2.63", "O4 1.348 -1.508 -1.550 -1.01 +2.66", "Al5 2.268 -0.108 -0.527 +2.47 +0.09", "Al6 -0.978 -1.903 1.594 +2.49 +0.31", "La7 -1.065 -1.951 -1.887 +2.13 -0.47", "O8 0.631 -2.379 2.441 -1.56 +0.47", "O9 -3.464 1.282 0.415 -1.57 +0.06", "O10 -0.912 -0.298 2.532 -1.58 +0.34", "O11 0.480 3.514 0.381 -1.57 +0.01", "O12 -0.659 -3.264 0.353 -1.56 +0.44", "O13 -2.143 2.165 2.623 -1.56 +0.11", "O14 3.056 -1.247 0.507 -1.58 +0.71", "O15 -2.242 -1.181 0.438 -1.57 +0.26", "O16 0.596 1.944 2.619 -1.56 +0.07", "O17 2.116 1.322 0.463 -1.58 +0.54", "O18 3.366 0.337 -1.778 -1.58 +0.64", "O19 -2.111 -2.788 2.643 -1.57 +0.44"]}, "references": {"N_O(-1)": "One N lies on a 6-fold site of O, with 2 Al at 1.90 Å and 4 La at 2.46 to 2.76 Å.", "Sr_La(-1)": "One Sr lies on a 12-fold site of La, with 12 O at 2.58 to 2.87 Å."}, "primitive_cell_Å": ["-2.6844 1.5498 4.3704", "-2.6844 -1.5498 -4.3704", "0.0000 -3.0997 4.3704"], "supercell_matrix": [[-1, 1, -1], [-1, 1, 3], [3, 1, -1]], "nearest_image_Å": 13.1}, "run_times": ["r²SCAN relaxation in VASP, with core levels and a triplet's single point, 3 runs (160 atoms): 1,467 to 2,808 s each on 16 vCPUs (AMD EPYC, Intel Xeon).", "r²SCAN relaxation of the perfect cell in VASP, with core levels (160 atoms): 335 s on 16 vCPUs (Intel Xeon).", "r²SCAN single point in VASP, and its Bader charges in critic2, 4 runs (160 atoms): 338 to 2,072 s each on 16 vCPUs (AMD EPYC, Intel Xeon).", "r²SCAN single points without a core hole and with each, in VASP, from a semilocal warm-up, 4 runs (160 atoms): 613 to 3,366 s each on 16 vCPUs (AMD EPYC, Intel Xeon).", "HSE06 single point without a core hole, in VASP, from a semilocal warm-up, 4 runs (160 atoms): 1,914 to 2,746 s each on 16 vCPUs (AMD EPYC, Intel Xeon).", "HSE06 single point with a core hole, in VASP, from a semilocal warm-up, 6 runs (160 atoms): 1,308 to 2,773 s each on 16 vCPUs (AMD EPYC, Intel Xeon).", "PBEsol single points without a core hole and with each, in VASP, from a semilocal warm-up, 4 runs (160 atoms): 331 to 833 s each on 16 vCPUs (AMD EPYC, Intel Xeon).", "PBEsol single point without a core hole, in VASP, from a semilocal warm-up (160 atoms): 353 s on 16 vCPUs (AMD EPYC)."]}